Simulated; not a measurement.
{"formula": "BaSm2ZnO5", "space_group": "Pnma", "property": "effective masses", "method": {"name": "r²SCAN without spin–orbit coupling or phonons, as the bare bands' conductivity masses, averaged over each edge's carriers at 300 K", "program": "Our DFT code and BoltzTraP2 26.3.1", "known_error": "We have no test with 4f electrons in the core, and in our tests against HSE06 with spin–orbit coupling, r²SCAN's mean masses were 8% off for the electrons of 12 semiconductors and 13% off for the holes of nine, which were mostly too light."}, "notes": ["A carrier's mass is the harmonic mean over directions.", "The distance to the next band is the least at one k-point, among the states within 0.1 eV of the edge.", "Real 4f levels, which are left out, can lie within the gap, and then take the place of a band edge.", "The remaining notes are on the crystal's structure and ground state.", "Sm is calculated as trivalent, with its 4f electrons held in the core, so their moment and levels are left out. Its PAW file is pslibrary's, regenerated with an added f projector that was set by agreement with VASP.", "Sm's empty 4f level may really lie below the conduction band, and narrow the gap.", "The gap in r²SCAN is usually too narrow, unless a real 4f level lies inside it."], "values": {"electron_mass_mₑ": 1.2, "electron_masses_by_direction_mₑ": {"along b": 0.79, "along c": 0.97, "along a": 3.5}, "electron_density_of_states_mass_mₑ": 1.2, "effective_density_of_conduction_states_at_300_K_per_cm3": 3.2e+19, "conduction_bottom_at": "Γ", "distance_to_the_next_conduction_band_eV": 0.0, "hole_mass_mₑ": 1.0, "hole_masses_by_direction_mₑ": {"along b": 0.62, "along a": 0.83, "along c": 11}, "hole_density_of_states_mass_mₑ": 1.7, "effective_density_of_valence_states_at_300_K_per_cm3": 5.6e+19, "valence_top_at": "Γ", "distance_to_the_next_valence_band_eV": 0.0}, "structure": {"cell": {"a": 12.556, "b": 5.808, "c": 7.204}, "sites": [["Ba", "4c", 0.0988, 0.25, 0.0764], ["Sm", "4c", 0.2074, 0.25, 0.6186], ["Sm", "4c", 0.4251, 0.25, 0.8989], ["Zn", "4c", 0.3498, 0.25, 0.3089], ["O", "4c", 0.4011, 0.25, 0.5676], ["O", "8d", 0.0654, 0.5065, 0.6691], ["O", "8d", 0.2247, 0.0048, 0.3532]], "relaxed_in": "r²SCAN", "starting_structure": "a measured one from the Crystallography Open Database"}, "ground_state": {"method": "r²SCAN", "program": "our DFT code", "energy_above_hull_meV_per_atom": 0, "magnetic_order_without_4f_moments": "none"}, "run_times": {"this_property": ["Our DFT code, r²SCAN single point with band energies, 6 runs (36 atoms, 16 k-points): from 17 s (bands at 28 k-points) to 2.1 min (bands at 320 k-points) on 16 vCPUs (AMD EPYC), summing to 5.7 min.", "Our DFT code, r²SCAN single point with band energies (36 atoms, 16 k-points, bands at 1 k-point): 23 s on 4 vCPUs (AMD EPYC).", "BoltzTraP2, band interpolation and Boltzmann transport (36 atoms, 7 bands, 464 irreducible k-points): 8 s on 4 vCPUs (Intel Xeon).", "Together these used 94 vCPU-minutes."]}}